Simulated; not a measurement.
{"formula": "Zr4Ir2In5", "space_group": "P2/m", "property": "orbital make-up of the electronic states", "method": {"name": "r²SCAN, with Löwdin's projections of the states", "program": "our DFT code", "known_error": "In our tests on 61 crystals, our DFT code and VASP agreed within 0.05 eV on a centre and 1 point on a share nine times in ten, but another choice of orbitals often changes a share by 10 to 60% of itself, and typically moves a centre by 0.1 eV, or by 0.3 for an early metal's d and 0.7 for a metal's p."}, "notes": ["Our DFT code projects the states on free atoms' orbitals, made orthogonal by Löwdin's method, and our own script averages over energy, so counts and shares are approximate.", "A shell's centre is the mean energy of the middle 80% of its filled states, over all its element's atoms, and its marks are the means around their 10% and 90% points. Its count includes its share of the bonds, so a formally empty shell has one too.", "Energies are from the Fermi level, and states are counted down to −12 eV, or −17 for Zr 4d, In 5s and In 5p. A shell may have gaps between its marks, so its centre is a mean and needn't be a level. Weight in a distant band can pull a mark far out, and the centre too.", "Densities of states are of both spins, and are converged to about 5%, except beside narrow peaks and in dips. Those at the Fermi level are averaged over about 0.1 eV, so beside a steep edge they take in its tail.", "The rest of the states lies in shells that aren't named, such as most elements' outer s, or in no orbital, as between the atoms. Most metals' empty p shells aren't projected on, so their neighbours' counts and shares take in part of that weight.", "These states are calculated without spin–orbit coupling, which would split In 5p and Ir 5d."], "structure": {"cell": {"a": 7.574, "b": 3.312, "c": 9.373, "beta": 94.11}, "sites": [["Zr", "2m", 0.2862, 0, 0.5626], ["Zr", "2m", 0.3151, 0, 0.1451], ["Ir", "2n", 0.4199, 0.5, 0.3606], ["In", "1b", 0, 0.5, 0], ["In", "2n", 0.0372, 0.5, 0.3268], ["In", "2n", 0.3387, 0.5, 0.859]], "relaxed_in": "r²SCAN", "starting_structure": "a calculated one, made by putting other elements into a structure from the Materials Project or the Crystallography Open Database and relaxing it with the learned potential PET-OMat"}, "values": {"filled_shells": {"Zr 4d": {"electrons_per_atom": 3.0, "centre_eV": -2.48, "lower_mark_eV": -5.4, "upper_mark_eV": -0.5}, "Ir 5d": {"electrons_per_atom": 7.9, "centre_eV": -3.38, "lower_mark_eV": -4.9, "upper_mark_eV": -1.6}, "In 5s": {"electrons_per_atom": 1.1, "centre_eV": -5.92, "lower_mark_eV": -8.4, "upper_mark_eV": -2.3}, "In 5p": {"electrons_per_atom": 2.2, "centre_eV": -2.92, "lower_mark_eV": -6.8, "upper_mark_eV": -0.6}}, "states_at_the_fermi_level_per_eV_per_atom": 0.36, "mean_states_per_eV_per_atom_in_ranges_from_the_fermi_level": {"−1.5 to 0 eV": 0.59, "−0.3 to 0 eV": 0.42, "0 to 0.3 eV": 0.38, "0 to 1.5 eV": 0.56}, "shares_at_the_fermi_level_percent": {"Zr 4d": 49, "In 5p": 23, "Ir 5d": 19, "In 5s": 4, "the rest": 6}, "states_at_the_fermi_level_per_eV_per_atom_of_its_element": {"Zr 4d": 0.49, "Ir 5d": 0.37, "In 5s": 0.029, "In 5p": 0.18}}, "ground_state": {"method": "r²SCAN", "program": "our DFT code", "energy_above_hull_meV_per_atom": 31, "magnetic_order": "none"}, "notes_on_the_results": {"notes": ["Within 1.5 eV of the Fermi level the density of states, per eV and atom and averaged over about 0.1 eV, is highest (0.98) at the upper end of that range. Within 1.5 eV of the Fermi level it is lowest (0.36) at the Fermi level."]}, "run_times": {"this_property": ["Our DFT code, r²SCAN single point with density of states (11 atoms, 220 k-points, 1,260-point k-mesh for the density of states): 45 s on 16 vCPUs (AMD EPYC)."]}}